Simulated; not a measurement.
{"step": "CH2CH* → C2H2* + H*", "face": "Al₃Sc(111)", "about": "Part of a network of reactions for the thermal atomic layer deposition of Al3Sc on itself. The slab was cut from the crystal at rev-vdW-DF2's lattice (a = 4.094 Å), and is 7.3 Å thick, with its lowest 50% of atoms held and Al and Sc outermost. In rev-vdW-DF2 it had the lowest surface energy of 9 endings of 5 low-index faces that aren't polar, each in its smallest cell, at chemical potentials midway between those of the film's equilibria with its two neighbouring solids. In rev-vdW-DF2's tests of this slab with Cl, CO and an adatom, a finer k-mesh than the energies' moved an energy of adsorption by up to 0.03 eV (2.3%), a wider cell (where the site was the same) by 0.04 eV (2.8%), and more held layers by 0.11 eV (7.6%), where the percentages are of those energies' mean size.", "method": "Plane-wave PAW DFT in our DFT code. rev-vdW-DF2 made the structures and vibrations, from starts that learned potentials proposed, and r²SCAN+rVV10, optB88-vdW and RPBE are single points on those structures. optB88-vdW is close kin to rev-vdW-DF2, so their agreement shows little, and RPBE has no dispersion, so it binds large fragments too weakly. A star marks what is adsorbed. Each fragment is alone in its cell on a clean face, where a film that grows is crowded and rough. Energies are electronic, with no zero-point energy unless they say so. The slab is Al48Sc16, with its lowest 32 atoms held, in a cell of 1.16 nm² by 22.5 Å, with a dipole correction. Its k-mesh is 2×2 shifted for structures and 3×3 shifted for energies, which are extrapolated from a Gaussian smearing of 0.2 eV. Each energy had a search for lower electronic states. rev-vdW-DF2's also tested for a magnet, and the other methods have spin only where it found one. Wavenumbers are with the slab held still, so by the reduced mass the stretch of a bond to one of its atoms is too low, by up to about half where that atom is much the lighter. Reactants and products are each at their lowest found, and apart, from runs that aren't among those timed here. Atoms count as bonded within 1.22 times the sum of their covalent radii plus 0.1 Å, and hollows of different stacking aren't told apart.", "search": "The learned potential PET-MAD began 18 scans and 40 guesses with the bonds half made, and refined the lowest, which it also tried at 24 other places. Another learned potential climbed from 32 copies of the lowest tops. DFT tried 2 of the lowest paths, and a lower one may exist. Moves between sites and conformers are taken to be faster than the step. One calculator jumped between all these structures, which is the likely cause of any warning on its trajectory's energy.", "known_errors": ["Against 15 barriers of small molecules on Ru, Rh, Ir and NiAl, derived from measurements (three are those of functionals that match molecular beams, one of them RPBE), the mean absolute error was 0.41 eV (46% of the mean size) in rev-vdW-DF2, 0.50 (55%) in r²SCAN+rVV10, 0.35 (39%) in optB88-vdW and 0.16 (18%) in RPBE. On average rev-vdW-DF2 put the 7 from the gas 0.56 eV (77%) too low, the 5 splittings on the surface 0.29 eV (31%) too low and the 3 recombinations 0.28 eV (22%) too high. In rev-vdW-DF2, 29 differences between them of over 0.2 eV (0.87 on average) were 58% off, and 86% had the right sign. So rev-vdW-DF2 missed our pass mark (0.2 eV and 25%, with differences under 50% off and 85% right in sign). RPBE met it. Trends between faces are barely tested. No measured case had a halogen, a precursor or a large ligand, or was on Mo or a silicide.", "A random 162 steps were searched again on PET-MAD alone, about three times as hard and from another seed. In rev-vdW-DF2 its top was over 0.1 eV lower (about 14% of a typical barrier) in 24, and that much higher in 11. Only 10 of the lower ones were converged saddles that lead to the products, and those were at most 0.5 eV lower.", "As a test of the program alone, VASP made r²SCAN+rVV10 single points on the same structures for 1099 steps of smaller fragments without spin. Its barriers differed from our DFT code's by a mean 0.004 eV (0.6% of their mean size), and by at most 0.03."], "outcome": "The top is a saddle that was converged on DFT's forces, with a negative curvature along its mode. DFT relaxations from its two sides gave the structures before and after it. Those could stop at 0.05 eV/Å, so either may be a shelf and no true minimum.", "top_above_the_reactants_eV": {"rev-vdW-DF2": 0.45, "r²SCAN+rVV10": 0.48, "optB88-vdW": 0.46, "RPBE": 0.46, "range": "0.03 eV, 6% of their mean size (0.03 eV without RPBE)"}, "reaction_energy_eV": {"rev-vdW-DF2": -0.28, "r²SCAN+rVV10": -0.3, "optB88-vdW": -0.32, "RPBE": -0.27, "range": "0.05 eV, 17% of their mean size (0.04 eV without RPBE)", "signs": "agree"}, "rates": {"about": "By transition-state theory, at kT/h over the highest in free energy of the top and the two sides, with no tunnelling, diffusion or count of equivalent paths. Where two fragments meet, a constant is per site, and is to be multiplied by both coverages. The adsorbate's atoms vibrate harmonically on a rigid slab, with imaginary modes and those under 50 cm⁻¹ raised to that, which understates the entropy of what is loosely bound.", "°C": [200, 300, 400], "forward": {"rev-vdW-DF2_zero_point_change_to_the_top_eV": -0.12, "rev-vdW-DF2_prefactor_over_the_top_at_300_°C_per_s": "6.4e+12", "log10_rate_constant_per_s": {"rev-vdW-DF2": [9.2, 9.9, 10.4], "r²SCAN+rVV10": [8.9, 9.6, 10.1], "optB88-vdW": [9.1, 9.8, 10.3], "RPBE": [9.1, 9.7, 10.2], "range": [0.3, 0.3, 0.3], "range_without_RPBE": [0.3, 0.3, 0.3]}}, "backward": {"rev-vdW-DF2_zero_point_change_to_the_top_eV": -0.02, "rev-vdW-DF2_prefactor_over_the_top_at_300_°C_per_s": "7.8e+12", "log10_rate_constant_per_s": {"rev-vdW-DF2": [5.4, 6.8, 7.7], "r²SCAN+rVV10": [4.7, 6.2, 7.2], "optB88-vdW": [4.8, 6.2, 7.3], "RPBE": [5.3, 6.6, 7.6], "range": [0.7, 0.6, 0.5], "range_without_RPBE": [0.7, 0.6, 0.5]}}}, "in_rev-vdW-DF2": {"apart": {"CH2CH*": "C to 2 Al and 1 Sc; C to 1 Al and 1 Sc", "C2H2*": "C to 1 Al and 1 Sc (×2)", "H*": "H to 2 Al and 1 Sc"}, "along_the_path": {"before": {"eV_against_the_top_on_the_structures_mesh": -0.44, "parting_C3–H4_Å": 1.12, "bonded": "C to 2 Al and 1 Sc; C to 1 Al and 1 Sc"}, "top": {"eV_against_the_top_on_the_structures_mesh": 0.0, "parting_C3–H4_Å": 1.44, "bonded": "C to 1 Al and 1 Sc (×2); H to 1 Al and 1 Sc"}, "after": {"eV_against_the_top_on_the_structures_mesh": -0.64, "parting_C3–H4_Å": 2.85, "bonded": "C to 1 Al and 1 Sc (×2); H to 2 Al and 1 Sc"}}, "at_the_top": {"bonds_to_the_slab_Å": {"C1–Al(s)": [2.0], "C1–Sc(s)": [2.36], "C3–Al(s)": [2.06], "C3–Sc(s)": [2.38], "H4–Sc(s)": [1.97], "H4–Al(s)": [2.02]}, "own_bonds_Å": {"C1–H2": 1.1, "C1–C3": 1.42, "C3–H5": 1.1}, "bader_charge_e": -1.93, "bader_charges_e": {"C1": -0.91, "H2": 0.02, "C3": -0.73, "H4": -0.36, "H5": 0.05}, "work_function_eV": {"clean": 4.43, "with_it": 4.3}, "d_band_centre_of_the_bonded_atoms_when_clean_eV": 1.95, "largest_move_of_a_slab_atom_Å": 0.15, "wavenumbers_cm-1": "846i 221 269 361 421 507 653 717 921 1011 1144 1198 1397 2960 2977", "structure_Å": "C1 0.00 0.00 1.52; H2 0.49 0.39 2.42; C3 -0.70 -1.23 1.54; H4 -0.03 -2.44 1.17; H5 -1.01 -1.68 2.50; Sc(s) 0.98 -1.37 -0.14; Al(s) -0.37 1.24 -0.01; Al(s) -2.02 -1.39 -0.03; Al(s) -0.39 -3.99 -0.08"}}, "run_times": ["a search for a fragment's poses with the learned potential PET-MAD (69 atoms): 142 s on 16 vCPUs (AMD EPYC).", "a search for a step's saddles with the learned potential PET-MAD (69 atoms): 440 s on 16 vCPUs (AMD EPYC).", "rev-vdW-DF2 search for a saddle and its ends in our DFT code, with the learned potential PET-MAD choosing the steps (69 atoms): 401 s on 16 vCPUs (AMD EPYC).", "rev-vdW-DF2 relaxation of a slab in our DFT code (64 atoms): 17 s on 16 vCPUs (AMD EPYC).", "rev-vdW-DF2 single point on a slab in our DFT code, with a search for lower electronic states, 3 runs (64 to 69 atoms): 12 to 179 s each on 16 vCPUs (AMD EPYC).", "r²SCAN+rVV10 single point on a slab in our DFT code, with a search for lower electronic states, 2 runs (64 to 69 atoms): 69 to 90 s each on 16 vCPUs (AMD EPYC).", "optB88-vdW single point on a slab in our DFT code, with a search for lower electronic states, 2 runs (64 to 69 atoms): 29 to 38 s each on 16 vCPUs (AMD EPYC).", "RPBE single point on a slab in our DFT code, with a search for lower electronic states, 2 runs (64 to 69 atoms): 25 to 29 s each on 16 vCPUs (AMD EPYC).", "searches for saddles and their ends with a learned potential, and not DFT (69 atoms): 13 s on one shared H100.", "rev-vdW-DF2 force constants of an adsorbate by finite differences in our DFT code (69 atoms): 340 s on 16 vCPUs (AMD EPYC)."]}